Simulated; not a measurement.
{"formula": "Sr2SnS3", "space_group": "Immm", "property": "spin–orbit splittings at the band edges", "method": {"name": "r²SCAN with spin–orbit coupling", "program": "dft", "known_error": "In our tests on 11 semiconductors with no atom heavier than tellurium, r²SCAN's split-off energies were typically 5% under the measured ones (in Carrier and Wei, arXiv:cond-mat/0403409), while its gaps are usually too narrow, and its spin splittings have had only one test against measurement (Sakano et al., arXiv:1205.3005)."}, "notes": ["The bands, and so the gap, were made self-consistent with spin–orbit coupling, with no atom moved.", "The crystal has an inversion, which with time reversal keeps every level twofold, so no band's spins are split.", "Coordinates of k are in the reciprocal axes of the conventional cell.", "The remaining notes are on the crystal's structure and ground state.", "The gap in r²SCAN+rVV10 is typically 20 to 30% too narrow, by our tests."], "caution": "The crystal's structure or ground state is in some doubt; see the notes after the results.", "structure": {"cell": {"a": 4.213, "b": 5.943, "c": 12.659}, "sites": [["Sr", "4i", 0, 0, 0.3344], ["Sn", "2a", 0, 0, 0], ["S", "2d", 0.5, 0, 0.5], ["S", "4j", 0.5, 0, 0.1649]], "relaxed_in": "r²SCAN+rVV10", "starting_structure": "a calculated one from the Alexandria database"}, "values": {"r²SCAN_gap_without_the_coupling_eV": 1.72, "r²SCAN_gap_with_the_coupling_eV": 1.68, "valence_top_at": "zone-boundary point k = (0, 0.5, 0.5)", "conduction_bottom_at": "zone-boundary point k = (0.5, 0.5, 0)", "valence_spin_splitting_meV": 0, "valence_spin_splitting_coefficient_α_eV_Å": 0, "conduction_spin_splitting_meV": 0, "conduction_spin_splitting_coefficient_α_eV_Å": 0}, "ground_state": {"method": "r²SCAN+rVV10", "program": "dft", "energy_above_hull_meV_per_atom": 53, "magnetic_order": "none"}, "notes_on_the_results": {"notes": ["Without the coupling, neither edge is a threefold level that lies clear of the other bands, so no split-off energy is given.", "The remaining notes are on the crystal's structure and ground state.", "Another structure of this formula, one from Alexandria in space group C2/c, lies 10 meV per atom below the crystal."]}, "run_times": {"this_property": ["r²SCAN single point, 2 runs (6 atoms): 5 s (64 k-points) and 6 s (243 k-points) on 4 vCPUs (AMD EPYC).", "r²SCAN single point with band energies, 2 runs (6 atoms, 64 k-points): 6 s (bands at 30 k-points) and 9 s (bands at 80 k-points) on 4 vCPUs (AMD EPYC).", "r²SCAN+SOC single point with band energies (6 atoms, 64 k-points, with a search for the band edges over many further k-points): 9 s on 16 vCPUs (AMD EPYC).", "Together these used 4.1 vCPU-minutes."]}}